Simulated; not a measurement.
{"step": "Si–H → H in one of that atom's back bonds", "site": "a dangling bond on Si, backed by two Si and one O", "place": "0.4 Å into the Si from interface 1, the upper (001) face of Si under HfO₂", "stack": "HfO₂ on Si(001)", "series": ["H that leaves one passivated site, to end in a back bond (at H113, a dangling bond on Si, backed by two Si and one O) in a stack of HfO₂ on Si(001), by the charge", "the step X–H → H in one of that atom's back bonds (X is the site's own atom), at the dangling bonds in a stack of HfO₂ on Si(001)"], "model": "The clean cell has 237 atoms and is 10.9 × 10.9 Å in the plane. It repeats 17 Å of Si and 14 Å of amorphous HfO₂, with no vacuum. The cell is a periodic stack of 17 Å of Si(001), at its own r²SCAN lattice in the plane, and 14 Å of amorphous HfO₂, of about 10.0 g/cm³. The channel's two faces have 24 Si–O and 4 Si–H bonds, and 2 Si–Si between their own atoms. The film has just enough oxygen to close every shell. The learned potentials NEP89 and PET-MAD melted the film and cooled it over about 160 ps, with restraints that kept the faces' chosen bonds, the layers and a small dipole, and kept it from crystallising. It was chosen from several such quenches for a clean gap and a weak field in the channel, in r²SCAN. r²SCAN made and undid 24 defects in it, to let it settle, and relaxed its atoms and its period. A real interface has many local structures, and this is only one model.", "method": "Plane-wave PAW DFT in our DFT code, with waves that fade out about a cutoff of 510 eV and end at 561, the one k-point (¼, ¼, ¼) and 0.01 eV of Gaussian smearing. A model of springs sketched routes for this step, with its possible partners and the sides from which they meet. A learned potential followed those, and proposed 2 routes. The meta-GGA r²SCAN took a single point at each one's top, and relaxed the ends of each, with all atoms free in a fixed lattice. It ran a climbing-image nudged elastic band of five inner images on 2 of them, and the one with about the lowest top is given, with a preference for the named bonds and for low ends. The screened hybrid HSE06 then relaxed that route's ends and band again. The values in the double range-separated hybrid HISS are single points on HSE06's structures. The values in the GGA RPBE are single points on r²SCAN's structures. The periodic images of each stage's fitted dipole are removed by this study's own model of layered dielectrics. Every functional's start, top and end were solved with a search for lower electronic states. This is one step at one site of one model, and another mechanism can be lower. The energies have no vibrations, tunnelling or temperature.", "known_errors": "Against 10 measured activation energies of H₂'s reaction with dangling bonds and of the H's loss, with zero-point terms, HSE06 was 0.35 eV off on average (16% of their size). That missed our marks, but beat predicting no change between like cases. The others' mean misses were: HISS 0.36 eV (17%), r²SCAN 0.39 eV (18%). At the Si and Ge of a channel, its barriers counted from H₂ in the gas were on average 0.33 eV too low (21%), and its energies to free an H atom 0.48 eV too high (18%). Some of the measured barriers count from H₂ dissolved in the oxide, which could move that first error by 0.1 eV (6%) either way. Those are all in Si, SiGe, SiC or SiO₂, and no other material's, passivant's or step's energy was checked. In 162 cases drawn at random, a wider search from another seed found a top over 0.1 eV lower in r²SCAN for 11, by up to 1.05 eV (65% of its barrier). In 124 cases, VASP's r²SCAN barrier on the same structures differed by 0.01 eV on average (0.9%).", "conventions": "The reaction energy is the end's less the start's. Each is this route's own local minimum, with the reactants or the products side by side, and their lowest form can lie well under it. Atoms keep their numbers in the clean stack, but for added ones and the site's own H, which follow those, and z runs across the layers. Each near atom is given in one periodic image, so a bond may cross the cell's edge. An IAO charge is an atom's charge in our DFT code's intrinsic atomic orbitals.", "bonds_in_HSE06": {"broken": ["Si94–Si102"], "formed": ["Si94–H238"]}, "barrier_eV": {"HSE06": 1.94, "HISS": 2.15, "r²SCAN": 1.83, "RPBE": 1.71}, "reverse_barrier_eV": {"HSE06": 0.07, "HISS": 0.12, "r²SCAN": 0.04, "RPBE": 0.03}, "reaction_energy_eV": {"HSE06": 1.87, "HISS": 2.03, "r²SCAN": 1.79, "RPBE": 1.68}, "agreement_of_the_functionals": {"spread_of_the_barrier": "0.44 eV, or 23% of HSE06's barrier", "all_give_the_reaction_energy_one_sign": true}, "paths": {"HSE06": {"distance_along_it_angstrom": [0.0, 0.33, 0.74, 1.12, 1.49, 1.87, 2.43], "uncorrected_energy_eV": [0.0, 0.03, 0.25, 0.83, 1.64, 1.94, 1.87], "lengths_angstrom": {"Si94–Si102": [2.36, 2.35, 2.34, 2.41, 2.64, 2.89, 3.18], "Si94–H238": [3.18, 3.07, 2.77, 2.41, 2.13, 1.85, 1.59]}}, "r²SCAN": {"distance_along_it_angstrom": [0.0, 0.42, 0.9, 1.38, 1.84, 2.12, 2.33], "uncorrected_energy_eV": [0.0, 0.07, 0.5, 1.47, 1.83, 1.81, 1.79], "lengths_angstrom": {"Si94–Si102": [2.36, 2.35, 2.37, 2.65, 2.93, 3.07, 3.16], "Si94–H238": [3.19, 3.01, 2.59, 2.21, 1.87, 1.7, 1.63]}}}, "hydrogen's_vibrations_in_r²SCAN": {"moving_atoms_with_all_others_held": ["H238"], "harmonic_modes_per_cm": {"start": [634, 760, 2171], "top": ["165i", 770, 1774], "end": [661, 828, 1542]}, "zero_point_energy_to_add_eV": {"barrier": {"H": -0.063, "D": -0.045}, "reverse_barrier": {"H": -0.03, "D": -0.021}, "reaction_energy": {"H": -0.033, "D": -0.023}}}, "rates": {"about": "Estimates as (kT/h) exp(−barrier/kT), with any zero-point term above, and with no entropy or tunnelling. They are for atoms that already lie as at that end, so the supply of a reactant isn't in them. A barrier under 0.15 eV has none, nor has a path with no top between its ends, or an end that is held or that lies over a dip. The isotope ratio is from the harmonic partition functions of the modes above. An error of 0.1 eV is a factor of 18 at 125 °C, and of 6 at 400 °C.", "forward at 125 °C": {"log10_per_second": {"HSE06": -10.8, "HISS": -13.5, "r²SCAN": -9.4, "RPBE": -7.9}, "spread_in_decades": 5.6, "rate_over_that_with_D_for_every_moving_H": 1.9}, "forward at 400 °C": {"log10_per_second": {"HSE06": -0.9, "HISS": -2.5, "r²SCAN": -0.1, "RPBE": 0.8}, "spread_in_decades": 3.3, "rate_over_that_with_D_for_every_moving_H": 1.6}}, "electrons_in_HSE06": {"gap of Si, eV": 1.13, "start": {"iao_charges": {"H238": -0.11, "Si102": 0.67, "Si94": -0.15}}, "top": {"iao_charges": {"H238": -0.06, "Si102": 0.52, "Si94": -0.03}}, "end": {"iao_charges": {"H238": -0.11, "Si102": 0.51, "Si94": 0.07}}}, "ends_in_HSE06": {"start": [{"atom": "H238", "bonds_angstrom": {"Si102": 1.482}}, {"atom": "Si102", "bonds_angstrom": {"H238": 1.482, "O107": 1.666, "Si93": 2.357, "Si94": 2.358}, "bond_angles_degrees": [107.0, 107.5, 108.9, 109.9, 110.4, 113.1]}, {"atom": "Si94", "bonds_angstrom": {"Si97": 2.313, "Si86": 2.327, "Si102": 2.358, "Si81": 2.361}, "bond_angles_degrees": [102.9, 104.9, 105.6, 111.6, 112.0, 118.6]}], "end": [{"atom": "H238", "bonds_angstrom": {"Si94": 1.595, "Si102": 1.717}, "bond_angles_degrees": [147.0]}, {"atom": "Si102", "bonds_angstrom": {"O107": 1.671, "H238": 1.717, "Si93": 2.477}, "bond_angles_degrees": [94.6, 99.8, 106.9]}, {"atom": "Si94", "bonds_angstrom": {"H238": 1.595, "Si97": 2.316, "Si86": 2.325, "Si81": 2.339}, "bond_angles_degrees": [88.7, 104.4, 108.8, 114.8, 116.1, 121.3]}]}, "near_atoms_in_HSE06_angstrom": {"start": {"H238": [-0.56, 0.78, 0.94], "Si102": [-1.25, 0.24, -0.25], "Si94": [0.31, -0.74, -1.72], "O108": [1.66, -1.64, 1.01], "O107": [-2.3, -0.94, 0.29], "Si97": [1.39, -2.34, -0.46], "O139": [-0.85, -1.16, 2.88], "O227": [1.64, 0.79, 2.78], "Si93": [-2.34, 1.97, -1.42], "O106": [0.24, -3.45, 0.18], "Si81": [1.83, 0.67, -2.85], "Si86": [-0.95, -2.01, -3.21], "Si101": [-3.39, -2.07, -0.27], "O199": [-0.42, 1.72, 3.64], "O110": [1.93, 3.36, 1.2], "Hf146": [1.18, 2.8, 2.95], "O177": [-2.96, 0.96, 3.05], "Hf185": [0.28, -0.04, 4.37], "Si95": [-2.25, -3.35, -1.87], "Si78": [0.43, 2.01, -4.22], "Si85": [-3.66, 0.64, -2.89], "Si103": [-3.79, 3.15, 0.08], "Hf163": [-2.1, 2.9, 3.45], "O105": [-4.91, 1.96, 0.54], "Si73": [3.15, -0.73, -4.22], "Si80": [0.42, -3.45, -4.43]}, "top, those over 0.1 Å from the start": {"H238": [0.0, 0.0, 0.0], "Si102": [-1.46, 0.44, 0.3], "O107": [-2.37, -0.95, 0.41]}, "end, those over 0.1 Å from the start": {"H238": [-0.1, -0.07, -0.45], "Si102": [-1.47, 0.48, 0.43], "Si94": [0.44, -0.76, -1.78], "O107": [-2.39, -0.92, 0.42]}}, "other_routes_in_r²SCAN": ["Its top lies 0.08 eV over the given one's."], "run_times": ["r²SCAN relaxation in our DFT code (237 atoms): 120 s on 16 vCPUs (AMD EPYC).", "r²SCAN single point with a search for lower states in our DFT code, 4 runs (237 atoms): 243 to 710 s each on 16 vCPUs (AMD EPYC, Intel Xeon).", "sketches of the reaction's routes from a model of springs, 2 runs: 3 to 6 s each on 2 vCPUs (Intel Xeon).", "searches for saddles and their ends with a learned potential, and not DFT, 2 runs (237 atoms): 10 to 12 s each on one shared H100.", "r²SCAN single point in our DFT code, 6 runs (237 atoms): 87 to 157 s each on 16 vCPUs (Intel Xeon, Intel Xeon Platinum 8124M).", "r²SCAN relaxation of a reaction's end in our DFT code, 12 runs (237 atoms): 79 to 407 s each on 16 vCPUs (AMD EPYC, Intel Xeon, Intel Xeon Platinum 8488C).", "r²SCAN elastic band in our DFT code, 4 runs (237 atoms): 1,106 to 1,842 s each on 16 vCPUs (AMD EPYC 9755, Intel Xeon).", "HSE06 relaxation in our DFT code (237 atoms): 712 s on 16 vCPUs (AMD EPYC).", "HSE06 single point with a search for lower states in our DFT code, 4 runs (237 atoms): 1,194 to 1,724 s each on 32 vCPUs (AMD EPYC, Intel Xeon).", "HSE06 relaxation of a reaction's end in our DFT code, 2 runs (237 atoms): 972 to 1,755 s each on 16 vCPUs (AMD EPYC 9755, Intel Xeon).", "HSE06 elastic band in our DFT code (237 atoms): 2,771 s on 32 vCPUs (AMD EPYC).", "HISS single point with a search for lower states in our DFT code, 4 runs (237 atoms): 1,365 to 2,519 s each on 32 vCPUs (AMD EPYC, Intel Xeon).", "RPBE single point with a search for lower states in our DFT code, 4 runs (237 atoms): 142 to 350 s each on 16 vCPUs (AMD EPYC).", "r²SCAN displacements of hydrogen in our DFT code, 3 runs (237 atoms): 277 to 527 s each on 16 vCPUs (AMD EPYC, Intel Xeon).", "search of the reaction's routes with the learned potential PET-MAD (237 atoms): 516 s on 16 vCPUs (AMD EPYC)."]}